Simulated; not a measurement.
{"material": "amorphous Si₄₂Ge₂₇Te₃₁", "nominal_atomic_percent": {"Ge": 27.0, "Si": 42.0, "Te": 31.0}, "how_its_cells_were_made": "A learned potential (a NEP) cooled 6 melts of about 100 atoms (starting temperature 1200 K) at 0.7 K/ps, under 0.3 GPa, and another, PET-MAD, annealed them. VASP, in r²SCAN+rVV10 without spin, then relaxed each glass's atoms and volume at 0 K. The melts were cooled under a load, which was chosen to bring six trial glasses near their measured densities. So fast a quench leaves more disorder than a real glass has, and the composition may really crystallise or unmix.", "cell": "Number 5 of 6. One cell's values scatter about the glass's.", "atoms_in_the_cell": {"Ge": 27, "Si": 42, "Te": 31}, "structure": {"method": "A learned potential's quench, last relaxed in r²SCAN+rVV10 by our DFT code.", "cubic_cell_side_angstrom": 13.905, "positions_angstrom": {"Ge": [[3.6, 0.59, 3.71], [5.73, 10.88, 0.14], [4.94, 8.98, 7.47], [7.09, 1.12, 3.98], [12.63, 3.65, 11.51], [13.34, 8.19, 11.96], [4.37, 3.31, 6.04], [9.16, 1.27, 10.44], [6.15, 7.12, 6.34], [9.17, 1.83, 0.61], [2.51, 7.6, 1.75], [11.95, 2.39, 3.23], [9.57, 6.38, 3.93], [13.05, 4.59, 0.1], [12.76, 0.5, 1.21], [0.1, 8.08, 2.03], [4.0, 8.41, 3.52], [6.74, 4.85, 0.68], [1.85, 2.97, 6.3], [9.23, 5.25, 8.54], [11.62, 2.04, 7.15], [4.68, 9.38, 10.67], [10.39, 8.83, 3.47], [1.42, 11.56, 8.81], [0.51, 5.1, 5.46], [5.26, 10.55, 3.74], [1.41, 9.16, 8.28]], "Si": [[13.28, 0.92, 8.38], [5.49, 6.66, 4.11], [2.56, 5.26, 1.34], [2.33, 13.0, 7.15], [12.77, 7.15, 0.16], [11.06, 0.05, 11.29], [4.55, 4.12, 1.69], [12.33, 7.07, 10.07], [7.68, 0.07, 8.91], [5.66, 10.9, 6.12], [5.12, 1.02, 5.51], [2.8, 8.73, 13.6], [0.81, 12.02, 12.42], [4.22, 1.81, 1.75], [1.71, 11.09, 3.95], [2.84, 8.0, 9.85], [4.67, 13.0, 6.81], [2.32, 12.62, 10.74], [9.07, 12.57, 7.7], [1.9, 10.83, 0.16], [0.71, 2.04, 11.77], [12.84, 10.62, 11.97], [10.85, 0.3, 13.59], [11.65, 11.88, 10.31], [13.12, 12.48, 8.57], [5.09, 4.36, 3.96], [11.46, 10.67, 0.01], [1.63, 1.22, 7.97], [5.02, 8.82, 13.0], [1.74, 7.54, 11.9], [0.49, 0.28, 13.34], [5.39, 13.4, 9.02], [5.31, 5.14, 7.52], [4.54, 11.82, 10.6], [0.56, 10.43, 2.03], [3.73, 12.08, 0.84], [10.09, 0.39, 6.34], [12.7, 1.45, 10.54], [0.84, 12.69, 5.38], [2.23, 1.06, 10.24], [9.92, 2.85, 8.66], [3.62, 12.17, 3.14]], "Te": [[6.17, 6.64, 12.58], [7.25, 7.0, 2.34], [13.52, 4.96, 9.38], [12.73, 8.53, 8.1], [6.48, 12.44, 12.09], [10.51, 8.32, 0.69], [2.0, 5.11, 12.74], [12.41, 11.95, 6.14], [7.97, 1.96, 7.12], [11.81, 4.16, 5.56], [6.84, 4.62, 9.43], [8.8, 7.2, 6.51], [12.35, 11.8, 2.16], [7.36, 10.89, 2.2], [9.71, 10.7, 9.25], [6.33, 0.46, 1.53], [1.0, 1.12, 4.29], [3.09, 5.66, 8.67], [4.69, 1.73, 10.03], [2.31, 9.09, 5.45], [3.16, 0.49, 13.71], [9.44, 12.07, 13.69], [7.58, 3.7, 3.86], [8.06, 2.74, 12.3], [9.79, 0.51, 3.78], [9.94, 6.65, 10.68], [8.11, 11.42, 5.67], [12.76, 7.76, 4.29], [10.64, 3.97, 1.43], [6.8, 8.78, 9.36], [0.57, 4.24, 2.66]]}}, "density": {"method": "The volume that VASP's r²SCAN+rVV10 gave after the learned potential's quench.", "known_error": "It was about 4% under the measured density in 32 chalcogenide glasses and films.", "g_per_cm3": 4.38}, "thermal_conductivity": {"method": "Calculated by the harmonic theory of Allen and Feldman, in r²SCAN+rVV10 without spin, by our plane-wave PAW DFT code. That relaxed the cell's atoms again at its volume, to 0.003 eV/Å, and found its force constants by perturbation theory, at 300 eV and Γ. They were interpolated to 4×4×4 wavevectors. The long-ranged forces of the Born charges are left out in this cell, where the filled and empty levels at that k-point, which may be a defect's, lie within 0.5 eV, and the levels there are smeared by 0.05 eV. A mode's diffusivity sums its couplings to the others by the heat flux, and we gave that sum's delta function a Gaussian's standard deviation of 0.53 meV, which is four spacings of the lower half of the modes. The modes have Bose–Einstein statistics, and the structure is frozen at every temperature. Anharmonicity, the long free paths of sound waves, any electrons' heat and a film's interfaces are left out.", "known_error": "It usually reads low, and it failed its check on changes. For about 35 chalcogenide glasses and films at room temperature, it gave a median of about 0.75 of the measured value, and 0.6 to 1.15 for eight in ten. Most bulk selenides read about 0.7, as did Ge₂Sb₂Te₅, the best-measured film, while one laboratory's films and two Te-rich glasses mostly read high. It followed the changes among bulk Ge–Ga–Se glasses, but among like tellurides it did worse than assuming none. Other temperatures are unchecked, and many such glasses soften or crystallise below 600 K.", "at_300_k_w_per_m_k": 0.186, "along_x_y_and_z_at_300_k_w_per_m_k": [0.179, 0.181, 0.198], "by_temperature_w_per_m_k": {"100 K": 0.158, "150 K": 0.173, "200 K": 0.18, "250 K": 0.184, "300 K": 0.186, "400 K": 0.189, "500 K": 0.19, "600 K": 0.19}}, "run_times": ["r²SCAN+rVV10 relaxation, perturbation theory and Allen–Feldman sums in our DFT code (100 atoms): 641 s on 16 vCPUs (AMD EPYC)."]}